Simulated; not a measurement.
{"material": "TaIr₃ on AlP(110)", "family": "metallic compounds on III–V and II–VI semiconductors", "design": {"semiconductor": "AlP", "face": "(110)", "contact": "TaIr3"}, "name": "TaIr₃ on AlP(110)", "semiconductor": "AlP", "semiconductor_face": "(110)", "contact": "TaIr3", "contact_structure": "relaxed from COD 1538001", "contact_space_group": "Pm-3m", "spin": "none, so any magnetic order is left out", "terminating_element": null, "segregated_element": null, "method": "Periodic cells of alternating semiconductor and contact, each with two interfaces and its own orientation of the contact, which takes the strain. The learned potential PET-MAD chose each cell's endings and arrangement. Our DFT code then relaxed all but the semiconductor's middle in r²SCAN (PAW, 480 eV). A barrier joins r²SCAN's Fermi level to the bulk's HSE06 band edges through the electrostatic potential in that middle, with spin–orbit coupling in the valence edge. It and the interface energy are means of the cell's two interfaces. The interface energy is against the bulk semiconductor and the strained contact, whose strain energy is the learned potential's, at the chemical potentials given, which are in the middle of any range that is left free, and against the pure element for any added atoms. That with no reservoir has each cell at the potentials that favour it least, of those that the two crystals allow. A relaxation has settled once its forces are under 0.12 eV/Å and the next step promises under 0.03 eV, or once they are under 0.35 eV/Å and two steps have gained under 0.03 eV.", "check_against_measurements": {"summary": "This method failed its comparison with measurements on such contacts. Against 47 published barriers of cleanly laid contacts on III–V crystals, nearly all pure metals and two on an antimony-covered face, it was 0.30 eV off (root mean square), and 0.19 eV too low on average. The difference between two contacts on one crystal was 0.22 eV off, which is worse than the 0.17 eV of predicting none, though the difference between two semiconductors under one metal did beat that. These compounds, the ordered alloys and interface energies are unchecked. So these values are this method's, and aren't known to be a real contact's.", "properties": {}}, "notes": ["with one cell, the barrier is that of the arrangement found, and another search could give a different one", "every interface is clean and at 0 K; the search lets the outer 3 to 4 Å of each crystal mix, which for a reactive metal can take up most or all of the contact, as that may be only 11 Å thick", "the search is short and can miss the lowest arrangement, and the barriers have no image lowering or band bending", "the k-mesh is shifted to leave out the zone's centre, so states at a band's very edge aren't sampled; a negative barrier means that the Fermi level lies in the band, and its size is rough", "VASP supplied the band edges' small steps from the k-mesh to the true extrema, and the spin–orbit shift"], "electron_barrier_eV": 0.69, "hole_barrier_eV": 1.57, "hse06_band_gap_eV": 2.26, "interface_energy_J_per_m2": 0.47, "interface_energy_with_no_reservoir_J_per_m2": 1.23, "values_are": "means over the cells", "cells_without_a_result": 0, "barrier_standard_error_eV": 0.14, "barrier_standard_error_is": "from the 0.14 eV by which such a contact's cells usually scatter", "chemical_potentials_against_the_elements_eV": {"Al": -0.75, "P": -0.75, "Ta": -1.5, "Ir": -0.5}, "cells": [{"contact_face": "(110)", "contact_strains_percent": [-0.7, -0.7], "area_angstrom2": 42.3, "formula": "Al26Ir26P26Ta6", "electron_barrier_eV": 0.69, "hole_barrier_eV": 1.57, "interface_energy_J_per_m2": 0.47, "k_mesh": [4, 4, 1], "largest_force_eV_per_angstrom": 0.099, "relaxation_settled": true, "thickest_mixed_layer_angstrom": 0.6, "contact_atoms": 32, "contact_atoms_over_3.6_angstrom_from_the_semiconductors": 12, "structure_from_the_learned_potential": {"lattice_angstrom": [[3.869, 5.472, 0.0], [-3.869, 5.472, 0.0], [-3.898, -0.005, 35.431]], "species": ["Ir", "Ir", "Ta", "Ta", "Ir", "Ir", "Ir", "Ir", "Al", "Al", "Ir", "Ir", "P", "P", "Al", "Al", "P", "P", "Al", "Al", "P", "P", "Al", "P", "Al", "P", "Al", "P", "Al", "P", "Al", "P", "Al", "P", "Al", "P", "Al", "P", "Al", "P", "Al", "P", "Al", "P", "Al", "P", "Al", "P", "Al", "P", "P", "P", "Al", "Al", "P", "P", "Al", "Al", "P", "P", "Ir", "Ir", "Al", "Al", "Ir", "Ir", "Ir", "Ir", "Ta", "Ta", "Ir", "Ir", "Ir", "Ir", "Ir", "Ir", "Ta", "Ta", "Ir", "Ir", "Ir", "Ir", "Ir", "Ir"], "cartesian_positions_angstrom": [[0.021, 6.53, -15.0], [0.021, 1.058, -15.0], [0.02, 9.244, -14.903], [0.02, 3.772, -14.903], [-1.913, 5.082, -13.627], [1.956, 5.082, -13.627], [1.955, 7.837, -13.422], [-1.914, 7.837, -13.422], [0.021, 0.9, -12.516], [0.021, 6.371, -12.516], [0.018, 9.379, -11.926], [0.018, 3.907, -11.926], [-1.917, 2.941, -11.158], [1.952, 2.941, -11.158], [0.01, 5.308, -9.856], [0.011, 10.78, -9.856], [-1.923, 6.802, -9.615], [1.946, 6.802, -9.615], [-1.929, 8.204, -7.7], [1.941, 8.204, -7.701], [0.007, 9.582, -7.772], [0.007, 4.11, -7.771], [-3.866, 5.463, -5.815], [-1.931, 6.827, -5.791], [0.003, 5.463, -5.815], [1.938, 6.828, -5.791], [1.935, 2.736, -3.869], [0.0, 9.576, -3.869], [1.935, 8.208, -3.869], [0.0, 4.104, -3.869], [-3.869, 5.472, -1.935], [-1.935, 6.84, -1.935], [0.0, 5.472, -1.935], [1.935, 6.84, -1.935], [1.935, 2.736, 0.0], [0.0, 9.576, 0.0], [-1.935, 2.736, 0.0], [0.0, 4.104, 0.0], [-3.869, 5.472, 1.935], [-1.935, 6.84, 1.935], [0.0, 5.472, 1.935], [1.935, 6.84, 1.935], [-1.935, 8.208, 3.869], [0.0, 9.576, 3.869], [-1.935, 2.736, 3.869], [0.0, 4.104, 3.869], [-3.873, 5.46, 5.817], [-1.938, 6.824, 5.789], [-0.004, 5.461, 5.817], [1.932, 6.824, 5.789], [-0.006, 4.103, 7.769], [-0.006, 9.575, 7.77], [1.928, 8.197, 7.701], [-1.941, 8.197, 7.701], [-1.942, 6.791, 9.612], [1.926, 6.792, 9.612], [-0.009, 5.299, 9.853], [-0.009, 10.772, 9.854], [1.926, 2.931, 11.154], [-1.943, 2.931, 11.154], [-0.008, 3.895, 11.923], [-0.008, 9.367, 11.922], [-0.005, 0.895, 12.51], [-0.006, 6.367, 12.51], [-1.941, 7.832, 13.416], [1.928, 7.832, 13.416], [-1.942, 5.079, 13.622], [1.928, 5.079, 13.622], [-0.007, 3.768, 14.9], [-0.007, 9.24, 14.9], [-0.006, 1.054, 14.996], [-0.006, 6.526, 14.996], [1.928, 5.149, 16.321], [-1.941, 5.149, 16.321], [-1.942, 7.888, 16.335], [1.927, 7.888, 16.335], [-0.008, 1.055, 17.714], [-0.008, 6.527, 17.714], [-0.006, 3.778, 17.714], [-0.006, 9.25, 17.714], [-1.942, 7.887, 19.092], [1.927, 7.887, 19.092], [-1.942, 5.149, 19.106], [1.927, 5.149, 19.106]]}, "structure_relaxed_in_r2scan": {"lattice_angstrom": [[3.869, 5.472, 0.0], [-3.869, 5.472, 0.0], [-3.894, -0.009, 35.389]], "species": ["Ir", "Ir", "Ta", "Ta", "Ir", "Ir", "Ir", "Ir", "Al", "Al", "Ir", "Ir", "P", "P", "Al", "Al", "P", "P", "Al", "Al", "P", "P", "Al", "P", "Al", "P", "Al", "P", "Al", "P", "Al", "P", "Al", "P", "Al", "P", "Al", "P", "Al", "P", "Al", "P", "Al", "P", "Al", "P", "Al", "P", "Al", "P", "P", "P", "Al", "Al", "P", "P", "Al", "Al", "P", "P", "Ir", "Ir", "Al", "Al", "Ir", "Ir", "Ir", "Ir", "Ta", "Ta", "Ir", "Ir", "Ir", "Ir", "Ir", "Ir", "Ta", "Ta", "Ir", "Ir", "Ir", "Ir", "Ir", "Ir"], "cartesian_positions_angstrom": [[0.017, 6.536, -14.994], [0.017, 1.064, -14.994], [0.017, 9.255, -14.888], [0.017, 3.783, -14.888], [-1.918, 5.102, -13.592], [1.952, 5.102, -13.592], [1.951, 7.862, -13.425], [-1.918, 7.862, -13.425], [0.017, 0.902, -12.515], [0.017, 6.373, -12.515], [0.016, 9.36, -11.947], [0.016, 3.888, -11.947], [-1.919, 2.946, -11.169], [1.95, 2.946, -11.169], [0.013, 5.298, -9.854], [0.013, 10.77, -9.854], [-1.921, 6.795, -9.627], [1.948, 6.795, -9.627], [-1.925, 8.198, -7.711], [1.945, 8.198, -7.711], [0.01, 9.581, -7.773], [0.01, 4.109, -7.772], [-3.863, 5.463, -5.821], [-1.929, 6.83, -5.791], [0.006, 5.463, -5.821], [1.94, 6.83, -5.791], [1.935, 2.736, -3.869], [0.0, 9.576, -3.869], [1.935, 8.208, -3.869], [0.0, 4.104, -3.869], [-3.869, 5.472, -1.935], [-1.935, 6.84, -1.935], [0.0, 5.472, -1.935], [1.935, 6.84, -1.935], [1.935, 2.736, 0.0], [0.0, 9.576, 0.0], [-1.935, 2.736, 0.0], [0.0, 4.104, 0.0], [-3.869, 5.472, 1.935], [-1.935, 6.84, 1.935], [0.0, 5.472, 1.935], [1.935, 6.84, 1.935], [-1.935, 8.208, 3.869], [0.0, 9.576, 3.869], [-1.935, 2.736, 3.869], [0.0, 4.104, 3.869], [-3.872, 5.461, 5.822], [-1.937, 6.829, 5.791], [-0.002, 5.461, 5.822], [1.932, 6.829, 5.791], [-0.004, 4.105, 7.773], [-0.004, 9.577, 7.774], [1.93, 8.194, 7.713], [-1.939, 8.194, 7.713], [-1.941, 6.788, 9.628], [1.928, 6.788, 9.628], [-0.006, 5.29, 9.858], [-0.006, 10.762, 9.858], [1.927, 2.936, 11.173], [-1.942, 2.936, 11.173], [-0.008, 3.879, 11.952], [-0.008, 9.351, 11.952], [-0.008, 0.892, 12.521], [-0.008, 6.364, 12.521], [-1.942, 7.853, 13.43], [1.927, 7.853, 13.43], [-1.942, 5.093, 13.599], [1.927, 5.093, 13.599], [-0.008, 3.774, 14.894], [-0.008, 9.246, 14.894], [-0.008, 1.055, 15.001], [-0.008, 6.527, 15.001], [1.927, 5.144, 16.313], [-1.942, 5.144, 16.313], [-1.942, 7.882, 16.339], [1.927, 7.882, 16.339], [-0.008, 1.049, 17.698], [-0.008, 6.521, 17.698], [-0.008, 3.79, 17.698], [-0.008, 9.262, 17.698], [-1.942, 7.882, 19.056], [1.927, 7.882, 19.056], [-1.942, 5.144, 19.082], [1.927, 5.144, 19.082]]}}], "notes_on_the_results": {"notes": ["the search could add or remove atoms at the chemical potentials given, as if from a reservoir, and the interface energy includes what that gained; had the two crystals been their only source, with pure elements left over, the same cells would give 1.23 J/m², or less if those elements reacted in turn"]}, "run_times": ["structure search with the learned potential PET-MAD, 3 runs (84 to 142 atoms): 548 to 669 s each on 16 vCPUs (AMD EPYC, Intel Xeon).", "r²SCAN relaxation in our DFT code (84 atoms): 30 s on 16 vCPUs (AMD EPYC).", "r²SCAN single point in our DFT code (84 atoms): 117 s on 16 vCPUs (AMD EPYC)."]}